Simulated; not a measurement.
{"formula": "SrPdGe3", "space_group": "I4mm", "property": "plasma frequency and Fermi velocity", "method": {"name": "r²SCAN", "program": "The DFT code and BoltzTraP2 26.3.1", "known_error": "In our tests on 28 metals, its plasma frequencies missed the measured ones by 13% in the median and were mostly too high, most of all in the magnets Fe and FeSn, at 1.7 and 2.6 times the measured."}, "notes": ["BoltzTraP2 interpolated the bands from 180 irreducible k-points. The sums over the Fermi surface are at 300 K, without spin–orbit coupling. The plasma frequency is Drude's, unscreened. All electrons are taken to have one mean free path λ, which isn't calculated. Correlations that make electrons heavier are left out."], "values": {"plasma_frequency_eV": 5.07, "rms_fermi_velocity_1e5_m_per_s": 7.9, "resistivity_times_mean_free_path_1e-16_ohm_m2": 16.1, "lowest_plasma_frequency_eV": 4.16, "highest_plasma_frequency_eV": 5.47, "resistivity_times_mean_free_path_along_best_axis_1e-16_ohm_m2": 14.5, "resistivity_times_mean_free_path_along_worst_axis_1e-16_ohm_m2": 20.6}, "structure": {"cell": {"a": 4.484, "c": 10.277}, "sites": [["Sr", "2a", 0, 0, 0], ["Pd", "2a", 0, 0, 0.356], ["Ge", "2a", 0, 0, 0.5999], ["Ge", "4b", 0, 0.5, 0.245]], "relaxed_in": "r²SCAN", "starting_structure": "a calculated one from the Materials Project"}, "ground_state": {"method": "r²SCAN", "program": "dft", "energy_above_hull_meV_per_atom": 0, "magnetic_order": "none"}, "notes_on_the_results": {"notes": ["The plasma frequency is 5.47 eV in the ab plane and 4.16 along c, with a root mean square of 5.07.", "The resistivity times λ is 14.5 × 10⁻¹⁶ Ω m² in the ab plane and 20.6 along c, with a harmonic mean of 16.1."]}, "run_times": {"this_property": ["r²SCAN single point with band energies, 3 runs (5 atoms, 432 k-points): from 14 s (bands at 89 k-points) to 28 s (bands at 180 k-points) on 4 vCPUs, summing to 69 s.", "BoltzTraP2, band interpolation and Boltzmann transport, 2 runs (5 atoms, 3 bands): 7 s (89 irreducible k-points) and 7 s (180 irreducible k-points) on 4 vCPUs (AMD EPYC).", "Together these used 5.5 vCPU-minutes."]}}